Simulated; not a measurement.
{"material": "amorphous Ta₇₀Hf₁₇Ti₁₃ oxide", "nominal_atomic_percent": {"Hf": 5.07, "O": 70.15, "Ta": 20.9, "Ti": 3.88}, "how_its_cells_were_made": "The learned potential PET-MAD-S 1.6 cooled 6 melts of about 100 atoms (starting temperature 4100 to 4500 K) at 89 to 98 K/ps, with its pressure corrected to DFT's, to 45% of their starting temperature, and then to 300 K in a few ps. VASP, in r²SCAN+rVV10 without spin, then relaxed each glass's atoms and volume at 0 K. Springs kept the hot anions from pairing. So fast a quench leaves more disorder than a real glass has, and the composition may really crystallise or unmix.", "cell": "Number 2 of 5. One cell's values scatter about the glass's.", "atoms_in_the_cell": {"Hf": 5, "O": 68, "Ta": 20, "Ti": 4}, "structure": {"method": "A learned potential's quench, last relaxed in r²SCAN+rVV10 by our DFT code.", "cubic_cell_side_angstrom": 10.821, "positions_angstrom": {"Hf": [[2.52, 7.32, 3.73], [10.45, 1.27, 6.67], [7.37, 0.49, 8.53], [6.32, 0.6, 1.83], [0.39, 5.15, 5.0]], "O": [[8.86, 4.01, 1.7], [7.74, 4.86, 4.05], [10.61, 7.6, 8.11], [4.84, 7.49, 7.53], [6.73, 4.5, 0.53], [9.41, 5.67, 6.05], [10.24, 9.61, 3.78], [5.62, 9.76, 7.86], [2.67, 5.2, 5.32], [8.33, 10.67, 1.52], [10.1, 2.97, 10.56], [9.45, 1.28, 4.87], [4.14, 0.26, 5.78], [3.01, 10.39, 0.06], [6.89, 9.92, 10.06], [4.83, 0.58, 3.31], [5.58, 9.21, 4.91], [8.91, 7.84, 1.81], [0.76, 10.14, 9.2], [0.76, 2.13, 8.1], [4.25, 7.82, 2.99], [3.94, 5.95, 0.68], [3.12, 2.58, 4.51], [9.38, 0.4, 8.32], [0.87, 7.48, 5.08], [5.0, 1.14, 0.51], [1.19, 7.81, 2.21], [7.58, 7.61, 4.41], [10.25, 1.43, 2.25], [2.58, 5.49, 2.89], [6.94, 2.42, 2.4], [6.0, 2.16, 8.38], [4.49, 4.32, 6.94], [7.22, 6.89, 7.34], [8.8, 2.39, 7.27], [2.34, 0.88, 2.38], [7.99, 4.19, 9.0], [5.05, 7.82, 10.01], [1.42, 2.81, 0.91], [3.78, 3.25, 1.32], [1.25, 0.7, 5.23], [2.2, 6.17, 7.78], [10.72, 3.55, 6.17], [5.65, 2.57, 5.27], [7.06, 0.47, 6.5], [2.0, 7.66, 9.99], [3.43, 7.66, 5.63], [10.24, 6.01, 3.48], [1.94, 4.78, 10.05], [7.39, 7.35, 10.31], [6.36, 6.42, 2.08], [10.66, 9.93, 6.61], [7.65, 1.73, 10.33], [5.49, 5.22, 9.3], [5.52, 5.89, 5.25], [5.13, 4.27, 3.25], [9.6, 9.16, 10.26], [8.11, 9.14, 8.05], [2.63, 2.05, 9.8], [10.7, 4.66, 8.6], [0.61, 5.03, 1.43], [6.34, 9.22, 1.89], [2.38, 9.51, 4.22], [10.43, 6.57, 10.68], [2.88, 9.55, 7.63], [7.32, 0.18, 3.77], [7.31, 4.35, 6.64], [0.41, 3.62, 3.67]], "Ta": [[6.9, 4.3, 2.5], [2.36, 9.41, 9.46], [2.82, 0.66, 4.17], [2.62, 4.7, 1.18], [9.26, 4.16, 7.32], [10.52, 6.81, 1.82], [10.62, 3.28, 1.98], [0.72, 6.43, 9.18], [6.09, 3.93, 8.05], [5.69, 6.27, 0.1], [4.32, 3.95, 4.9], [9.24, 0.3, 3.36], [3.17, 1.44, 0.68], [6.47, 8.16, 8.62], [6.05, 8.03, 3.26], [5.96, 0.71, 5.08], [8.15, 9.02, 0.48], [4.36, 9.14, 6.47], [7.38, 6.14, 5.55], [0.97, 3.1, 9.65]], "Ti": [[0.68, 9.32, 5.1], [3.62, 6.15, 6.8], [8.21, 3.33, 10.65], [9.91, 9.39, 8.37]]}}, "density": {"method": "The volume that VASP's r²SCAN+rVV10 gave after the learned potential's quench.", "known_error": "It was 4% from the measured density (root mean square) in 45 oxide glasses and dense films.", "g_per_cm3": 7.59}, "thermal_conductivity": {"method": "Calculated by the harmonic theory of Allen and Feldman, in r²SCAN+rVV10 without spin, by our plane-wave PAW DFT code. That relaxed the cell's atoms again at its volume, to 0.003 eV/Å, and found its force constants by perturbation theory, at 500 eV and Γ. They were interpolated to 4×4×4 wavevectors, with the long-ranged forces of the Born charges. A mode's diffusivity sums its couplings to the others by the heat flux, and we gave that sum's delta function a Gaussian's standard deviation of 1.2 meV, which is four spacings of the lower half of the modes. The modes have Bose–Einstein statistics, and the structure is frozen at every temperature. Anharmonicity, the long free paths of sound waves, any electrons' heat and a film's interfaces are left out.", "known_error": "It usually reads low, and it failed its check on films. For about 55 bulk oxide glasses at room temperature, it gave a median 0.8 of the measured value, and 0.65 to 1.1 for eight in ten. About a quarter of those were measured as diffusivities, which we multiplied by our own heat capacities. For 19 oxide and nitride films the median was 0.8 too, but that range was 0.5 to 1.6, and it predicted the changes between one laboratory's films no better than assuming none. In–Zn and In–Ga–Zn oxides read 0.45 to 0.75, and no oxide of Hf or Zr could be checked. Other temperatures are nearly unchecked, and the cold values can be much lower still, as Si₃N₄'s was at 100 K.", "cautions": ["Some of these results are doubtful; see the notes after them."], "at_300_k_w_per_m_k": 0.721, "along_x_y_and_z_at_300_k_w_per_m_k": [0.693, 0.696, 0.773], "by_temperature_w_per_m_k": {"100 K": 0.356, "150 K": 0.487, "200 K": 0.588, "250 K": 0.664, "300 K": 0.721, "400 K": 0.797, "500 K": 0.842, "600 K": 0.87}, "notes_on_the_results": {"cautions": ["In this cell, some interpolated modes away from Γ are imaginary, and are left out."]}}, "dielectric_response": {"method": "Perturbation theory in r²SCAN+rVV10 by our DFT code, on a shifted 2×2×2 mesh, with the ions' part from the harmonic modes at Γ. One soft mode can dominate that part in a cell.", "known_error": "These weren't themselves checked against measurements. In 356 oxide cells both constants were a median 2% above those of a method in VASP, whose static constant erred by about 25% against measured oxides. That one was 1.6 to 1.8 times too high for five of nine films with much La or Zr, and only 0.4 to 0.6 of the four highest measured constants, those of Nb₂O₅, SrTa₂O₆, LaLuO₃ and a bismuth borate.", "electronic_dielectric_constant": 4.49, "static_dielectric_constant": 21.3, "mean_born_charges_e": {"Hf": 5.7, "O": -2.5, "Ta": 6.05, "Ti": 5.03}}, "notes_on_the_results": {"remarks": ["One melt gave no relaxation. The relaxation stalled."]}, "run_times": ["r²SCAN+rVV10 relaxation, perturbation theory with a field and Allen–Feldman sums in our DFT code (97 atoms): 680 s on 16 vCPUs (AMD EPYC)."]}